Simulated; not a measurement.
{"title": "Cl• breaking the Si–Si back bond of (*O)(*Si)(*SiCl)SiCl, on Si(100)-(2×1), with one Cl on each dimer atom", "sort": "a radical's attack on a back bond", "process": "chemical etching, by neutral molecules or atoms in a vacuum, with no ions, light or solvent", "equation": "(*O)(*Si)(*SiCl)SiCl + Cl(g) → (*O)(*SiCl)SiCl₂ + *Si•", "notation": "A star marks an atom that is bound to the rest of the solid, a dot a dangling bond, and (g) one molecule or atom in the gas.", "surface": "Si(100)-(2×1), with one Cl on each dimer atom. An O atom was put into one of the reacting atom's bonds to the solid.", "molecules": ["Cl, chlorine atom"], "series": [{"series": "A radical breaks one of a surface atom's bonds (the etchant: Cl; the surface: Si(100)-(2×1), with one Cl on each dimer atom; the site: 1; the atom's end groups: Cl; the atom's bonds to the solid: 3; the atom that the radical attacks: the reacting one; the O atoms in its back bonds: 1; the kind of bond: one to the solid)", "what_changes": "the bond", "here": "to *Si (a back bond)"}, {"series": "A radical breaks one of a surface atom's bonds (the etchant: Cl; the surface: Si(100)-(2×1), with one Cl on each dimer atom; the site: 1; the bond: to *Si (a back bond); the atom's end groups: Cl; the atom's bonds to the solid: 3; the atom that the radical attacks: the reacting one)", "what_changes": "the O atoms in its back bonds", "here": "1"}, {"series": "A radical breaks one of a surface atom's bonds (the etchant: X; the surface: Si(100)-(2×1), with one X on each dimer atom; the site: 1; the bond: to *Si (a back bond); the atom's end groups: X; the atom's bonds to the solid: 3; the atom that the radical attacks: the reacting one; the O atoms in its back bonds: 1)", "what_changes": "the halogen X", "here": "Cl"}], "method": {"slab": "The slab was cut from the bulk crystal, with 7 atomic layers and an H-capped back. The lowest 2 layers and their H are held. For this record DFT relaxed all but the 32 held atoms of the slab's 81 (Si₅₆H₁₆OCl₈), in a periodic cell of 10.87 by 10.87 Å at 90° (1.18 nm²) that is 27.5 Å high.", "dft": "Plane-wave PAW DFT, with a cutoff of 540 eV (around which the plane waves fade out), a 2×2 mesh of k-points shifted from Γ by 0.5 and 0.5 of a step, Gaussian smearing of 0.01 eV and a dipole correction. Each gas is one molecule in a box, at the same cutoff. Structures were converged on r²SCAN+rVV10's own forces, to 0.03 eV/Å unless a doubt says otherwise, by our optimiser, in which a learned potential only chooses the next point. Each energy is then a single point with a search for lower electronic states, magnetic ones included. The values in HSE06-D3(BJ), rev-vdW-DF2 and RPBE are such single points on r²SCAN+rVV10's structures, and not those methods' own minima or saddles. RPBE has no dispersion term, so can put a state that dispersion binds, as it does a large adsorbed molecule, far too high.", "search": "Paths were searched with the potential PET-MAD (PET-MAD-S 1.6, learned from r²SCAN without spin), with D3(BJ) added. From 1 choice of reacting atoms it relaxed 96 poses with the bonds half made, tried to climb from 5 of them to saddles, and drove the bonds from 10 other starts, and found 10 paths, repeats included. The lowest paths, if any, were then tried in DFT. A lower path, or another reaction altogether, may exist. Any barrier between the gas and the path's start wasn't searched for in DFT. Beside those counts, a second search from 22 new starts, with another learned potential, offered DFT no further path. Paths that begin after some other reaction were refused. The lowest product was also sought by a second search, from new starts. Products with no other broken bond were also sought from every side of the bond. The searches for paths gave DFT none of this step. In a further try DFT led the etchant to the bond along 5 open lines, which PET-MAD had helped to choose. On a line, one of the etchant's atoms was held near points 0.2 Å apart while the rest relaxed roughly, and was then let go. Saddles were sought freely from the humps of any line that ended as asked. Of 5 starts, 3 gave the step's new bonds with no other change, and 2 took the etchant to another atom or bond. The path that is given came from that try.", "clusters": "A value “on a cluster” is the slab's in HSE06-D3(BJ), plus the named method's less HSE06-D3(BJ)'s on H13Cl2OSi8, which is cut from each structure around the reacting atoms, with H on its 13 cut bonds. A gas is its own cluster. Those runs are the DFT code's, all-electron and scalar-relativistic, with the functionals in x2c-TZVPPall with added diffuse functions, and with no counterpoise correction. CCSD(T) is on restricted Hartree–Fock orbitals, with a frozen core and frozen natural orbitals, in x2c-TZVPPall, and MP2 adds the step to x2c-QZVPPall with diffuse functions, without extrapolating. Whatever the cluster leaves out, such as most of a molecule's binding by dispersion, stays the hybrid's. As a test of the cut, the change from r²SCAN+rVV10 to HSE06-D3(BJ) in the reaction energy differs by 0.04 eV between cluster and slab, or 2% of that value.", "zero_point_terms": "They are harmonic, from the vibrations of 11 atoms at and around the reacting bonds, with all the others held.", "warnings": "The optimiser's points go through the program's interface for dynamics, which can warn of a trajectory's energy whenever the search jumps to an unrelated structure. A real change of electronic state at a given structure shows against its single point, and is then listed as a doubt."}, "known_errors": ["For five abstractions of H from silanes and germane by H or Br atoms in the gas, whose measured activation energies are 0.03 to 0.22 eV, r²SCAN+rVV10 and HSE06-D3(BJ) gave no barrier, and CCSD(T) on r²SCAN+rVV10's paths was 67% too low, so all missed our mark. The highest step of one atom's removal didn't predict the measured activation energies of eight whole etches of Si and SiO₂, and missed our mark. Three of those, all by halogens or their atoms, had a stage for which no path to a stable product was found, and the other five were off by 0.8 eV on average (about 80%).", "In a random 44 steps with a whole barrier, a harder search from another seed moved that by a mean 0.04 eV (3%), and lowered no highest saddle by over 0.05 eV, but in two it found only a barrier 0.3 or 0.5 eV (5 or 48%) higher. Of eight with a partial or stray path, it lowered one by 1.05 eV (75% of those barriers' mean). Of 11 with no barrier, it gave a saddle in one. ", "Energies are electronic ones, extrapolated to no smearing, with no zero-point, thermal or entropy terms and no spin–orbit coupling. They hold for this slab and coverage, and the slab's size wasn't varied for this case."], "doubts": ["Semilocal DFT spreads an unpaired electron too widely, which usually lowers a radical's barriers, and can remove them.", "Spin–orbit coupling is left out. It lowers a free halogen atom more than a bound one, so energies from the gas are too low, slightly for Cl and most for I."], "reacting_bonds": {"mechanism_searched": "The radical binds to the reacting Si atom, and the bond parts. An attack on the bond's other atom is another step.", "site_and_mechanism": "directly", "bonds_to_form": ["Si49–Cl82"], "bonds_to_break": ["Si49–Si41"]}, "outcome": "No barrier was found along this path. DFT followed it to the reacted state. It starts 0.21 eV below the reactants apart, with the gas's nearest atom 3.5 Å from one of the surface's. The etchant was led in along one line, and was let go 2.5 Å from the atom at which it was aimed. From any point to a later one the energy rose by no more than 0.01 eV. The gas can also stay whole, as the adsorbed complex, and the barrier from that is unknown. A free etchant may well be drawn to another atom first.", "values": [{"quantity": "barrier from the path's start to its end", "definition": "No saddle was found, in r²SCAN+rVV10. The other methods didn't test that.", "eV": {"r²SCAN+rVV10": 0.0}}, {"quantity": "adsorption energy", "definition": "The energy of the adsorbed complex less that of the reactants apart. It's negative where the gas binds, before it reacts. Only places near the reacting sites were searched.", "eV": {"r²SCAN+rVV10": -0.27, "CCSD(T) on a cluster": -0.15, "HSE06-D3(BJ)": -0.18, "rev-vdW-DF2": -0.39, "RPBE": -0.11, "ωB97M-V on a cluster": -0.15}, "agreement": "The slab's 3 methods with dispersion agree on the sign, and span 0.21 eV, or 78% of r²SCAN+rVV10's value. RPBE, without dispersion, has the same sign as r²SCAN+rVV10.", "zero_point_term_to_add_eV": {"r²SCAN+rVV10": 0.01}}, {"quantity": "reaction energy", "definition": "The energy of the path's end less that of the reactants apart. It's negative where the step releases energy. The product is the minimum in which this path ends, and may not be the lowest.", "eV": {"r²SCAN+rVV10": -2.1, "CCSD(T) on a cluster": -1.89, "HSE06-D3(BJ)": -2.01, "rev-vdW-DF2": -2.02, "RPBE": -1.33, "ωB97M-V on a cluster": -2.04}, "agreement": "The slab's 3 methods with dispersion agree on the sign, and span 0.09 eV, or 4% of r²SCAN+rVV10's value. RPBE, without dispersion, has the same sign as r²SCAN+rVV10.", "zero_point_term_to_add_eV": {"r²SCAN+rVV10": 0.03}}], "notes": ["A separate search over sites and conformers found no product of this equation alone that lies more than 0.05 eV below this path's."], "states": {"about": "All of these are r²SCAN+rVV10's, unless a key names another method. An atom's number is its place in the cell, and a bonded neighbour is any atom within about 1.3 times the sum of the covalent radii, which at a saddle can be a mere contact. Energies count from the surface before the step, with any arriving gas far away. Bader's charges are left out where their basins were doubtful, and on a slab with covalent bonds between like atoms, where their signs can mislead. Löwdin's are on another scale, and are too positive by the electrons that their orbitals miss, as their mean shows. Atoms' moments are Hirshfeld's. A slab's gap and edges are those of the whole thin slab at its k-points, surface states and underside included, so they aren't the material's own. Those points omit Γ, so they can overstate even the slab's gap, and serve only to compare states. The dipole is the whole cell's, and is positive where its positive end is on top.", "in_order": [{"state": "the surface before the step", "is": "a minimum", "lengths_Å": {"Si49–Si41": 2.35}, "bonded_neighbours_Å": {"Si41": "Si50 2.33, Si37 2.35, Si49 2.35, Si34 2.39", "Si49": "O81 1.63, Cl73 2.04, Si41 2.35, Si52 2.41"}, "loewdin_charges_e": {"Si41": -0.06, "Si49": 0.88, "mean of all atoms": 0.04}, "gap_eV": {"r²SCAN+rVV10": 1.7, "HSE06-D3(BJ)": 2.16}, "band_edges_from_the_vacuum_eV": {"r²SCAN+rVV10": {"highest_filled": -6.28, "lowest_empty": -4.58}, "HSE06-D3(BJ)": {"highest_filled": -6.62, "lowest_empty": -4.46}}, "dipole_e_Å": -0.67}, {"state": "the arriving gas", "is": "an atom of Cl", "bonded_neighbours_Å": {"Cl82": "none"}, "loewdin_charges_e": {"Cl82": 0.01, "mean of all atoms": 0.01}, "moments_muB": {"molecule": 1.0, "Cl82": 1.0}}, {"state": "the adsorbed complex", "is": "a minimum off the path, the lowest that was found with the gas whole, which may lie at another site", "energy_eV": -0.27, "lengths_Å": {"Cl82–Cl75": 2.91, "Cl82–Cl78": 3.55}, "bonded_neighbours_Å": {"Cl75": "Si51 2.07", "Cl78": "Si54 2.05", "Cl82": "none"}, "loewdin_charges_e": {"Cl75": -0.13, "Cl78": -0.17, "Cl82": -0.18, "mean of all atoms": 0.04}, "moments_muB": {"cell": 1.0, "Cl82": 0.77}, "gap_eV": {"r²SCAN+rVV10": 0.11, "HSE06-D3(BJ)": 0.5}, "dipole_e_Å": -0.99}, {"state": "the path's start", "is": "no minimum, but the outer end of the line along which the etchant was led", "energy_eV": -0.21, "lengths_Å": {"Si49–Cl82": 4.93, "Si49–Si41": 2.36}}, {"state": "the path's end", "is": "a minimum", "energy_eV": -2.1, "lengths_Å": {"Si49–Cl82": 2.04, "Si49–Si41": 3.63}, "bonded_neighbours_Å": {"Si41": "Si37 2.33, Si50 2.33, Si34 2.33", "Si49": "O81 1.64, Cl73 2.03, Cl82 2.04, Si52 2.35", "Cl82": "Si49 2.04"}, "loewdin_charges_e": {"Si41": 0.01, "Si49": 1.08, "Cl82": -0.19, "mean of all atoms": 0.04}, "moments_muB": {"cell": -1.0, "Si41": -0.52}, "gap_eV": {"r²SCAN+rVV10": 0.98, "HSE06-D3(BJ)": 1.32}, "dipole_e_Å": -0.62}]}, "structures": {"about": "Positions in Å of the reacting groups and the atoms that hold them, with the vacuum along +z. The minima and saddles are r²SCAN+rVV10's. The slab is periodic in its plane, so two bonded atoms may be printed a cell apart.", "the path's start": "Si34 2.73 8.13 12.50; Si37 5.46 5.44 12.27; Si41 4.23 6.77 13.78; Si49 3.55 5.08 15.27; Si50 6.02 7.71 14.94; Si52 5.03 3.19 14.99; Cl73 3.59 5.53 17.25; O81 1.99 4.78 14.89; Cl82 2.77 3.13 19.73", "the path's end": "Si34 2.72 8.19 12.42; Si37 5.41 5.45 12.28; Si41 4.21 6.89 13.67; Si49 3.46 4.24 16.04; Si50 5.97 7.74 14.93; Si52 5.17 2.98 15.04; Cl73 4.03 5.89 17.09; O81 2.31 4.70 14.96; Cl82 2.72 2.99 17.48"}, "run_times": ["relaxations with the learned potential PET-MAD and D3(BJ) (81 atoms): 42 s on 8 vCPUs (Intel Xeon).", "r²SCAN+rVV10 relaxation, with the learned potential PET-MAD choosing the steps, 11 runs (81 to 82 atoms): 53 to 2,660 s each on 16 vCPUs (AMD EPYC, Intel Xeon).", "r²SCAN+rVV10 single point, with a search for lower electronic states, 16 runs (81 to 82 atoms): 125 to 959 s each on 16 vCPUs (AMD EPYC, AMD EPYC 9755, Intel Xeon, Intel Xeon 6975P-C, Intel Xeon Platinum 8488C).", "search for the step's paths with the learned potential PET-MAD and D3(BJ), 2 runs (82 atoms): 991 to 1,040 s each on 16 vCPUs (AMD EPYC, Intel Xeon).", "starts for a second search with the learned potential PET-MAD and D3(BJ), 2 runs (82 atoms): 109 to 188 s each on 8 vCPUs (AMD EPYC).", "searches for saddles and their ends with a learned potential, and not DFT, 2 runs (82 atoms): 119 to 148 s each on one shared H100.", "r²SCAN+rVV10 relaxation of a molecule in the DFT code, with the learned potential PET-MAD choosing the steps (1 atoms): 320 s on 8 vCPUs (Intel Xeon).", "r²SCAN+rVV10 single point of a molecule in the DFT code, with a search for lower electronic states (1 atoms): 499 s on 8 vCPUs (Intel Xeon).", "r²SCAN+rVV10 search for saddles and their ends in the DFT code, with the learned potential PET-MAD choosing the steps, 2 runs (82 atoms): 2,668 to 5,184 s each on 16 vCPUs (Intel Xeon).", "search for the lowest product with the learned potential PET-MAD and D3(BJ) (82 atoms): 119 s on 16 vCPUs (AMD EPYC).", "rev-vdW-DF2 single point of a molecule in the DFT code, with a search for lower electronic states (1 atoms): 157 s on 8 vCPUs (Intel Xeon).", "RPBE single point of a molecule in the DFT code, with a search for lower electronic states (1 atoms): 74 s on 8 vCPUs (Intel Xeon).", "HSE06-D3(BJ) single point of a molecule in the DFT code, with a search for lower electronic states (1 atoms): 78 s on 8 vCPUs (Intel Xeon).", "rev-vdW-DF2 single point, with a search for lower electronic states, 5 runs (81 to 82 atoms): 91 to 154 s each on 16 vCPUs (AMD EPYC, Intel Xeon).", "RPBE single point, with a search for lower electronic states, 5 runs (81 to 82 atoms): 39 to 178 s each on 16 vCPUs (AMD EPYC, Intel Xeon).", "HSE06-D3(BJ) single point, with a search for lower electronic states, 3 runs (81 to 82 atoms): 407 to 1,214 s each on 16 vCPUs (Intel Xeon, Intel Xeon 6975P-C).", "r²SCAN+rVV10 force constants by finite differences in the DFT code, 9 runs (81 to 82 atoms): 700 to 2,431 s each on 16 vCPUs (AMD EPYC 9755, Intel Xeon 6975P-C).", "r²SCAN+rVV10 force constants by finite differences in the DFT code (1 atoms): 235 s on 8 vCPUs (Intel Xeon).", "HSE06-D3(BJ) single point, with a search for lower electronic states, 2 runs (82 atoms): 19 to 20 s each on one H100.", "single points on a second search's paths with the learned potential PET-MAD and D3(BJ) (82 atoms): 25 s on 4 vCPUs (Intel Xeon).", "rev-vdW-DF2 single points on 3 structures in the DFT code, with a search for lower electronic states (82 atoms): 562 s on 16 vCPUs (Intel Xeon).", "RPBE single points on 3 structures in the DFT code, with a search for lower electronic states (82 atoms): 215 s on 16 vCPUs (Intel Xeon 6975P-C).", "HSE06-D3(BJ) single points on 3 structures in the DFT code, with a search for lower electronic states (82 atoms): 48 s on one H100.", "search for open lines to the bond with the learned potential PET-MAD and D3(BJ) (82 atoms): 870 s on 16 vCPUs (AMD EPYC).", "r²SCAN+rVV10 search for a direct attack in the DFT code, with the learned potential PET-MAD choosing the steps, 5 runs (82 atoms): 1,733 to 4,485 s each on 16 vCPUs (AMD EPYC, Intel Xeon).", "first guesses at the step's saddles with the learned potential PET-MAD and D3(BJ) (82 atoms): 218 s on 16 vCPUs (AMD EPYC).", "relaxations with a learned potential, and not DFT (82 atoms): 21 s on one shared H100.", "checks of the proposed structures with the learned potential PET-MAD and D3(BJ) (82 atoms): 16 s on 8 vCPUs (AMD EPYC).", "search for an intact product with the learned potential PET-MAD and D3(BJ) (82 atoms): 247 s on 16 vCPUs (AMD EPYC).", "rev-vdW-DF2 single points on 2 structures in the DFT code, with a search for lower electronic states (82 atoms): 202 s on 16 vCPUs (Intel Xeon).", "RPBE single points on 2 structures in the DFT code, with a search for lower electronic states (82 atoms): 237 s on 16 vCPUs (Intel Xeon).", "HSE06-D3(BJ) single points on 2 structures in the DFT code, with a search for lower electronic states (82 atoms): 53 s on one H100.", "single points of a molecule or a capped cluster in HSE06-D3(BJ), ωB97M-V, r²SCAN+rVV10, in a triple-zeta basis, in the DFT code, 4 runs (1 to 24 atoms): 4 to 603 s each on 8 vCPUs (AMD EPYC, Intel Xeon).", "CCSD(T) of a molecule or a capped cluster in a triple-zeta basis, with MP2 in a quadruple-zeta one, in the DFT code, 3 runs (23 to 24 atoms): 104 to 2,117 s each on 32 vCPUs (AMD EPYC).", "CCSD(T) of a molecule or a capped cluster in a triple-zeta basis, with MP2 in a quadruple-zeta one, in the DFT code (1 atoms): 3 s on 8 vCPUs (AMD EPYC)."]}